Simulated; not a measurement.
{"series": "H beside an impurity on one Si site of Si (at Si97) in a stack of Si₃N₄ on Si(001), by the impurity", "what_changes": "the impurity", "about": "These values are gathered from the members' own records, and the series may have further members that aren't given here. A pair of members is compared in the methods that have both. The methods disagree on it if two put it in opposite orders, each by more than any stated margin, and it's otherwise too close to tell if one is within that margin. Signs are counted likewise. A percentage is null where the mean size is within the margin. Agreement between methods doesn't show that they're right.", "quantities": [{"quantity": "the binding energy against the free atoms or radicals, in eV, with the Fermi level at mid-gap in Si", "methods_and_checks": ["Plane-wave PAW DFT, with waves that fade out about a cutoff of 510 eV and end at 561, the one k-point (¼, ¼, ¼) and 0.01 eV of Gaussian smearing. The meta-GGA r²SCAN and the screened hybrid HSE06 each relaxed all the atoms, at a fixed lattice. The learned potential PET-MAD proposed the forms. Each defect is in its lowest held charge, and a group such as OH is whole unless a note says otherwise. A layer's band edges are calculated apart, in the same functional on a k-mesh, and lined up by the potential at its inner atoms. They are the bulk material's, and lack a thin layer's confinement, though a monolayer's are those of the lone sheet. A crystal's have r²SCAN's shift from spin–orbit coupling, which nothing else has, and a glass's lie in the tails of its bands. Against 10 measured activation energies of H₂'s reaction with dangling bonds and of the H's loss, with zero-point terms, HSE06 was 0.35 eV off on average (16% of their size). That missed our marks, but beat predicting no change between like cases. The others' mean misses were: HISS 0.36 eV (17%), r²SCAN 0.39 eV (18%). At the Si and Ge of a channel, its barriers counted from H₂ in the gas were on average 0.33 eV too low (21%), and its energies to free an H atom 0.48 eV too high (18%). Some of the measured barriers count from H₂ dissolved in the oxide, which could move that first error by 0.1 eV (6%) either way. Those are all in Si, SiGe, SiC or SiO₂, and no other material's, passivant's or step's energy was checked. r²SCAN's anharmonic X–H stretches were on average 2.6% from 12 measured ones, some of them on free surfaces. That failed our check, as it did no better between like cases than predicting no change. Against 10 measured levels of dangling bonds at Si and SiC under SiO₂, HSE06 was 0.58 eV off on average (28% of the gap). That failed our check, as it did no better between like cases than predicting no change. On Si its +1/0 levels were on average 0.31 eV too low (28%), and its 0/−1 levels 0.13 eV too high (12%). On SiC those of a C adatom over a second-layer C, which may not be the measured centre, were 2.01 eV too high (62%). Against 46 measured levels of main-group defects in bulk crystals, placed in the middle of such stacks' channels, HSE06 gave a value for 43, and was 0.13 eV off on average (7% of the gap). That missed our marks, but beat predicting no change between like cases. Against 24 measured levels of transition metals placed likewise, HSE06 was 0.18 eV off on average (13% of the gap). That passed our check. Against 9 measured levels in insulators, which are less surely assigned, HSE06 gave a value for 7, and was 0.54 eV off on average (8% of the insulator's calculated gap), mostly too low. That missed our marks, but beat predicting no change between like cases. Against 36 measured valence offsets at insulators, HSE06 was 0.73 eV off on average (36% of their size), mostly too low. That missed our marks, but beat predicting no change between like cases. HSE06's isotropic hyperfine couplings were a median of 22% from 9 measured ones. That missed our marks, but beat predicting no change between like cases. For Si₃N₄ on Si(001), the HSE06 barrier for holes from Si into amorphous Si₃N₄, as a mean over its interfaces, is 0.43 eV (23%) under the median of 5 laboratories' measurements. For Si₃N₄ on Si(001), the HSE06 barrier for electrons from the valence edge of Si into amorphous Si₃N₄, as a mean over its interfaces, is 0.20 eV (6%) under one laboratory's measurement. At the nitride's K centre (a dangling bond on Si with three N behind it), HSE06 had the neutral's spin on that Si, as measured, at 6 of 6 sites, and the measured negative U at 2 of 6 sites (with no value at 1). The mean of its two levels was 1.22 eV too low (27% of the gap). This is no independent check. "], "members": [{"member": "B", "note": "At mid-gap HSE06 has the charge −1 when bare, and 0 with the passivant.", "HSE06": 2.32, "HISS": 2.43, "r²SCAN": 2.29}, {"member": "C", "note": "At mid-gap HSE06 has the charge 0 when bare, and +1 with the passivant.", "HSE06": 2.8, "HISS": 2.97, "r²SCAN": 2.74}, {"member": "In", "note": "At mid-gap HSE06 has the charge −1 when bare, and 0 with the passivant. Bare: In HSE06's charge 0 the unpaired carrier is diffuse, with 59% of its spin near the defect and at most 12% on any atom, and the level 0/−1 lies near or past a band edge. So that may be a shallow state which this small cell confines, and whose depth it can't give.", "HSE06": 2.78, "HISS": 2.93, "r²SCAN": 2.75}, {"member": "N", "note": "At mid-gap HSE06 has the charge +1 when bare, and 0 with the passivant. In HSE06's charge 0 the passivant isn't bonded to N254, as it is in the rest. A level between the two sorts moves the passivant, which may have a barrier.", "HSE06": 2.42, "HISS": 2.48, "r²SCAN": 2.6}, {"member": "P", "note": "At mid-gap HSE06 has the charge +1 when bare, and +1 with the passivant. In HSE06's charge +1 and 0 the passivant isn't bonded to P254, as it is in the rest. A level between the two sorts moves the passivant, which may have a barrier.", "HSE06": 1.64, "HISS": 1.7, "r²SCAN": 1.75}, {"member": "Pt", "note": "At mid-gap HSE06 has the charge 0 when bare, and −1 with the passivant. With the passivant: In charge −1 the atoms ended in different forms in HSE06 and r²SCAN, so part of their difference is one of structure.", "HSE06": 2.08, "HISS": 2.09, "r²SCAN": 2.08}, {"member": "S", "note": "At mid-gap HSE06 has the charge +2 when bare, and +1 with the passivant. With the passivant: In HSE06 these atoms have left their sites in the clean stack, by up to 2.2 Å: in charge 0 and −1, S254. The energies and levels of such a charge include that rearrangement.", "HSE06": 2.35, "HISS": 2.35, "r²SCAN": 2.45}], "agreement": {"margin": 0.05, "all methods": {"on_each_member's_sign": {"agree": 7, "disagree": 0}, "on_each_pair's_order": {"agree": 18, "disagree": 1, "too_close_to_tell": 2}}, "HISS against HSE06": {"on_each_member's_sign": {"agree": 7, "disagree": 0}, "on_each_pair's_order": {"agree": 18, "disagree": 0, "too_close_to_tell": 3}, "mean_difference": 0.08, "mean_absolute_difference_as_percent_of_the_mean_size": 3.4, "mean_absolute_difference_in_changes_between_members_as_percent_of_their_mean_size": 16.9}, "r²SCAN against HSE06": {"on_each_member's_sign": {"agree": 7, "disagree": 0}, "on_each_pair's_order": {"agree": 19, "disagree": 0, "too_close_to_tell": 2}, "mean_difference": 0.0386, "mean_absolute_difference_as_percent_of_the_mean_size": 3.1, "mean_absolute_difference_in_changes_between_members_as_percent_of_their_mean_size": 22.7}}}, {"quantity": "the energy that passivation takes up, in eV, with atoms exchanged with their elements and the Fermi level at mid-gap in Si", "methods_and_checks": ["Plane-wave PAW DFT, with waves that fade out about a cutoff of 510 eV and end at 561, the one k-point (¼, ¼, ¼) and 0.01 eV of Gaussian smearing. The meta-GGA r²SCAN and the screened hybrid HSE06 each relaxed all the atoms, at a fixed lattice. The learned potential PET-MAD proposed the forms. Each defect is in its lowest held charge, and a group such as OH is whole unless a note says otherwise. A layer's band edges are calculated apart, in the same functional on a k-mesh, and lined up by the potential at its inner atoms. They are the bulk material's, and lack a thin layer's confinement, though a monolayer's are those of the lone sheet. A crystal's have r²SCAN's shift from spin–orbit coupling, which nothing else has, and a glass's lie in the tails of its bands. Against 10 measured activation energies of H₂'s reaction with dangling bonds and of the H's loss, with zero-point terms, HSE06 was 0.35 eV off on average (16% of their size). That missed our marks, but beat predicting no change between like cases. The others' mean misses were: HISS 0.36 eV (17%), r²SCAN 0.39 eV (18%). At the Si and Ge of a channel, its barriers counted from H₂ in the gas were on average 0.33 eV too low (21%), and its energies to free an H atom 0.48 eV too high (18%). Some of the measured barriers count from H₂ dissolved in the oxide, which could move that first error by 0.1 eV (6%) either way. Those are all in Si, SiGe, SiC or SiO₂, and no other material's, passivant's or step's energy was checked. r²SCAN's anharmonic X–H stretches were on average 2.6% from 12 measured ones, some of them on free surfaces. That failed our check, as it did no better between like cases than predicting no change. Against 10 measured levels of dangling bonds at Si and SiC under SiO₂, HSE06 was 0.58 eV off on average (28% of the gap). That failed our check, as it did no better between like cases than predicting no change. On Si its +1/0 levels were on average 0.31 eV too low (28%), and its 0/−1 levels 0.13 eV too high (12%). On SiC those of a C adatom over a second-layer C, which may not be the measured centre, were 2.01 eV too high (62%). Against 46 measured levels of main-group defects in bulk crystals, placed in the middle of such stacks' channels, HSE06 gave a value for 43, and was 0.13 eV off on average (7% of the gap). That missed our marks, but beat predicting no change between like cases. Against 24 measured levels of transition metals placed likewise, HSE06 was 0.18 eV off on average (13% of the gap). That passed our check. Against 9 measured levels in insulators, which are less surely assigned, HSE06 gave a value for 7, and was 0.54 eV off on average (8% of the insulator's calculated gap), mostly too low. That missed our marks, but beat predicting no change between like cases. Against 36 measured valence offsets at insulators, HSE06 was 0.73 eV off on average (36% of their size), mostly too low. That missed our marks, but beat predicting no change between like cases. HSE06's isotropic hyperfine couplings were a median of 22% from 9 measured ones. That missed our marks, but beat predicting no change between like cases. For Si₃N₄ on Si(001), the HSE06 barrier for holes from Si into amorphous Si₃N₄, as a mean over its interfaces, is 0.43 eV (23%) under the median of 5 laboratories' measurements. For Si₃N₄ on Si(001), the HSE06 barrier for electrons from the valence edge of Si into amorphous Si₃N₄, as a mean over its interfaces, is 0.20 eV (6%) under one laboratory's measurement. At the nitride's K centre (a dangling bond on Si with three N behind it), HSE06 had the neutral's spin on that Si, as measured, at 6 of 6 sites, and the measured negative U at 2 of 6 sites (with no value at 1). The mean of its two levels was 1.22 eV too low (27% of the gap). This is no independent check. "], "members": [{"member": "B", "note": "At mid-gap HSE06 has the charge −1 when bare, and 0 with the passivant.", "HSE06": -0.06, "HISS": -0.17, "r²SCAN": 0.04}, {"member": "C", "note": "At mid-gap HSE06 has the charge 0 when bare, and +1 with the passivant.", "HSE06": -0.54, "HISS": -0.7, "r²SCAN": -0.41}, {"member": "In", "note": "At mid-gap HSE06 has the charge −1 when bare, and 0 with the passivant. Bare: In HSE06's charge 0 the unpaired carrier is diffuse, with 59% of its spin near the defect and at most 12% on any atom, and the level 0/−1 lies near or past a band edge. So that may be a shallow state which this small cell confines, and whose depth it can't give.", "HSE06": -0.52, "HISS": -0.67, "r²SCAN": -0.42}, {"member": "N", "note": "At mid-gap HSE06 has the charge +1 when bare, and 0 with the passivant. In HSE06's charge 0 the passivant isn't bonded to N254, as it is in the rest. A level between the two sorts moves the passivant, which may have a barrier.", "HSE06": -0.15, "HISS": -0.22, "r²SCAN": -0.27}, {"member": "P", "note": "At mid-gap HSE06 has the charge +1 when bare, and +1 with the passivant. In HSE06's charge +1 and 0 the passivant isn't bonded to P254, as it is in the rest. A level between the two sorts moves the passivant, which may have a barrier.", "HSE06": 0.63, "HISS": 0.56, "r²SCAN": 0.59}, {"member": "Pt", "note": "At mid-gap HSE06 has the charge 0 when bare, and −1 with the passivant. With the passivant: In charge −1 the atoms ended in different forms in HSE06 and r²SCAN, so part of their difference is one of structure.", "HSE06": 0.19, "HISS": 0.17, "r²SCAN": 0.25}, {"member": "S", "note": "At mid-gap HSE06 has the charge +2 when bare, and +1 with the passivant. With the passivant: In HSE06 these atoms have left their sites in the clean stack, by up to 2.2 Å: in charge 0 and −1, S254. The energies and levels of such a charge include that rearrangement.", "HSE06": -0.09, "HISS": -0.09}]}, {"quantity": "the level +1/0 with the passivant, in eV over the valence edge of Si", "methods_and_checks": ["Plane-wave PAW DFT, with waves that fade out about a cutoff of 510 eV and end at 561, the one k-point (¼, ¼, ¼) and 0.01 eV of Gaussian smearing. The meta-GGA r²SCAN and the screened hybrid HSE06 each relaxed all the atoms, at a fixed lattice. The learned potential PET-MAD proposed the forms. Each defect is in its lowest held charge, and a group such as OH is whole unless a note says otherwise. A layer's band edges are calculated apart, in the same functional on a k-mesh, and lined up by the potential at its inner atoms. They are the bulk material's, and lack a thin layer's confinement, though a monolayer's are those of the lone sheet. A crystal's have r²SCAN's shift from spin–orbit coupling, which nothing else has, and a glass's lie in the tails of its bands. Against 10 measured activation energies of H₂'s reaction with dangling bonds and of the H's loss, with zero-point terms, HSE06 was 0.35 eV off on average (16% of their size). That missed our marks, but beat predicting no change between like cases. The others' mean misses were: HISS 0.36 eV (17%), r²SCAN 0.39 eV (18%). At the Si and Ge of a channel, its barriers counted from H₂ in the gas were on average 0.33 eV too low (21%), and its energies to free an H atom 0.48 eV too high (18%). Some of the measured barriers count from H₂ dissolved in the oxide, which could move that first error by 0.1 eV (6%) either way. Those are all in Si, SiGe, SiC or SiO₂, and no other material's, passivant's or step's energy was checked. r²SCAN's anharmonic X–H stretches were on average 2.6% from 12 measured ones, some of them on free surfaces. That failed our check, as it did no better between like cases than predicting no change. Against 10 measured levels of dangling bonds at Si and SiC under SiO₂, HSE06 was 0.58 eV off on average (28% of the gap). That failed our check, as it did no better between like cases than predicting no change. On Si its +1/0 levels were on average 0.31 eV too low (28%), and its 0/−1 levels 0.13 eV too high (12%). On SiC those of a C adatom over a second-layer C, which may not be the measured centre, were 2.01 eV too high (62%). Against 46 measured levels of main-group defects in bulk crystals, placed in the middle of such stacks' channels, HSE06 gave a value for 43, and was 0.13 eV off on average (7% of the gap). That missed our marks, but beat predicting no change between like cases. Against 24 measured levels of transition metals placed likewise, HSE06 was 0.18 eV off on average (13% of the gap). That passed our check. Against 9 measured levels in insulators, which are less surely assigned, HSE06 gave a value for 7, and was 0.54 eV off on average (8% of the insulator's calculated gap), mostly too low. That missed our marks, but beat predicting no change between like cases. Against 36 measured valence offsets at insulators, HSE06 was 0.73 eV off on average (36% of their size), mostly too low. That missed our marks, but beat predicting no change between like cases. HSE06's isotropic hyperfine couplings were a median of 22% from 9 measured ones. That missed our marks, but beat predicting no change between like cases. For Si₃N₄ on Si(001), the HSE06 barrier for holes from Si into amorphous Si₃N₄, as a mean over its interfaces, is 0.43 eV (23%) under the median of 5 laboratories' measurements. For Si₃N₄ on Si(001), the HSE06 barrier for electrons from the valence edge of Si into amorphous Si₃N₄, as a mean over its interfaces, is 0.20 eV (6%) under one laboratory's measurement. At the nitride's K centre (a dangling bond on Si with three N behind it), HSE06 had the neutral's spin on that Si, as measured, at 6 of 6 sites, and the measured negative U at 2 of 6 sites (with no value at 1). The mean of its two levels was 1.22 eV too low (27% of the gap). This is no independent check. "], "members": [{"member": "C", "note": "In HSE06 these two charges are never the lowest together.", "HSE06": 1.24, "HISS": 1.47, "TASK": 1.14, "r²SCAN": 0.93}, {"member": "N", "note": "In HSE06 these two charges are never the lowest together. In HSE06's charge 0 the passivant isn't bonded to N254, as it is in the rest. A level between the two sorts moves the passivant, which may have a barrier.", "HSE06": 0.06, "HISS": 0.27, "TASK": -0.52, "r²SCAN": -0.23}, {"member": "P", "note": "In HSE06's charge +1 and 0 the passivant isn't bonded to P254, as it is in the rest. A level between the two sorts moves the passivant, which may have a barrier.", "HSE06": 0.91, "HISS": 1.2, "TASK": 0.75, "r²SCAN": 0.67}, {"member": "Pt", "note": "With the passivant: In charge −1 the atoms ended in different forms in HSE06 and r²SCAN, so part of their difference is one of structure.", "HSE06": 0.23, "HISS": 0.34, "TASK": 0.08, "r²SCAN": 0.08}, {"member": "S", "note": "With the passivant: In HSE06 these atoms have left their sites in the clean stack, by up to 2.2 Å: in charge 0 and −1, S254. The energies and levels of such a charge include that rearrangement.", "HSE06": 0.73, "HISS": 0.78, "TASK": 0.33, "r²SCAN": 0.38}], "agreement": {"margin": 0.05, "HISS against HSE06": {"on_each_member's_sign": {"agree": 5, "disagree": 0}, "on_each_pair's_order": {"agree": 10, "disagree": 0}, "mean_difference": 0.178, "mean_absolute_difference_as_percent_of_the_mean_size": 28.1, "mean_absolute_difference_in_changes_between_members_as_percent_of_their_mean_size": 19.7}, "TASK against HSE06": {"on_each_member's_sign": {"agree": 4, "disagree": 1}, "on_each_pair's_order": {"agree": 10, "disagree": 0}, "mean_difference": -0.278, "mean_absolute_difference_as_percent_of_the_mean_size": 43.8, "mean_absolute_difference_in_changes_between_members_as_percent_of_their_mean_size": 39.8}, "r²SCAN against HSE06": {"on_each_member's_sign": {"agree": 4, "disagree": 1}, "on_each_pair's_order": {"agree": 10, "disagree": 0}, "mean_difference": -0.268, "mean_absolute_difference_as_percent_of_the_mean_size": 42.3, "mean_absolute_difference_in_changes_between_members_as_percent_of_their_mean_size": 15.5}}}, {"quantity": "the level 0/−1 with the passivant, in eV over the valence edge of Si", "methods_and_checks": ["Plane-wave PAW DFT, with waves that fade out about a cutoff of 510 eV and end at 561, the one k-point (¼, ¼, ¼) and 0.01 eV of Gaussian smearing. The meta-GGA r²SCAN and the screened hybrid HSE06 each relaxed all the atoms, at a fixed lattice. The learned potential PET-MAD proposed the forms. Each defect is in its lowest held charge, and a group such as OH is whole unless a note says otherwise. A layer's band edges are calculated apart, in the same functional on a k-mesh, and lined up by the potential at its inner atoms. They are the bulk material's, and lack a thin layer's confinement, though a monolayer's are those of the lone sheet. A crystal's have r²SCAN's shift from spin–orbit coupling, which nothing else has, and a glass's lie in the tails of its bands. Against 10 measured activation energies of H₂'s reaction with dangling bonds and of the H's loss, with zero-point terms, HSE06 was 0.35 eV off on average (16% of their size). That missed our marks, but beat predicting no change between like cases. The others' mean misses were: HISS 0.36 eV (17%), r²SCAN 0.39 eV (18%). At the Si and Ge of a channel, its barriers counted from H₂ in the gas were on average 0.33 eV too low (21%), and its energies to free an H atom 0.48 eV too high (18%). Some of the measured barriers count from H₂ dissolved in the oxide, which could move that first error by 0.1 eV (6%) either way. Those are all in Si, SiGe, SiC or SiO₂, and no other material's, passivant's or step's energy was checked. r²SCAN's anharmonic X–H stretches were on average 2.6% from 12 measured ones, some of them on free surfaces. That failed our check, as it did no better between like cases than predicting no change. Against 10 measured levels of dangling bonds at Si and SiC under SiO₂, HSE06 was 0.58 eV off on average (28% of the gap). That failed our check, as it did no better between like cases than predicting no change. On Si its +1/0 levels were on average 0.31 eV too low (28%), and its 0/−1 levels 0.13 eV too high (12%). On SiC those of a C adatom over a second-layer C, which may not be the measured centre, were 2.01 eV too high (62%). Against 46 measured levels of main-group defects in bulk crystals, placed in the middle of such stacks' channels, HSE06 gave a value for 43, and was 0.13 eV off on average (7% of the gap). That missed our marks, but beat predicting no change between like cases. Against 24 measured levels of transition metals placed likewise, HSE06 was 0.18 eV off on average (13% of the gap). That passed our check. Against 9 measured levels in insulators, which are less surely assigned, HSE06 gave a value for 7, and was 0.54 eV off on average (8% of the insulator's calculated gap), mostly too low. That missed our marks, but beat predicting no change between like cases. Against 36 measured valence offsets at insulators, HSE06 was 0.73 eV off on average (36% of their size), mostly too low. That missed our marks, but beat predicting no change between like cases. HSE06's isotropic hyperfine couplings were a median of 22% from 9 measured ones. That missed our marks, but beat predicting no change between like cases. For Si₃N₄ on Si(001), the HSE06 barrier for holes from Si into amorphous Si₃N₄, as a mean over its interfaces, is 0.43 eV (23%) under the median of 5 laboratories' measurements. For Si₃N₄ on Si(001), the HSE06 barrier for electrons from the valence edge of Si into amorphous Si₃N₄, as a mean over its interfaces, is 0.20 eV (6%) under one laboratory's measurement. At the nitride's K centre (a dangling bond on Si with three N behind it), HSE06 had the neutral's spin on that Si, as measured, at 6 of 6 sites, and the measured negative U at 2 of 6 sites (with no value at 1). The mean of its two levels was 1.22 eV too low (27% of the gap). This is no independent check. "], "members": [{"member": "C", "note": "In HSE06 these two charges are never the lowest together.", "HSE06": 1.21, "HISS": 1.45, "TASK": 0.86, "r²SCAN": 0.91}, {"member": "Pt", "note": "With the passivant: In charge −1 the atoms ended in different forms in HSE06 and r²SCAN, so part of their difference is one of structure.", "HSE06": 0.54, "HISS": 0.7, "TASK": 0.41, "r²SCAN": 0.37}, {"member": "S", "note": "With the passivant: In HSE06 these atoms have left their sites in the clean stack, by up to 2.2 Å: in charge 0 and −1, S254. The energies and levels of such a charge include that rearrangement.", "HSE06": 0.9, "HISS": 1.25, "TASK": 0.8, "r²SCAN": 0.7}], "agreement": {"margin": 0.05, "HISS against HSE06": {"on_each_member's_sign": {"agree": 3, "disagree": 0}, "on_each_pair's_order": {"agree": 3, "disagree": 0}, "mean_difference": 0.25, "mean_absolute_difference_as_percent_of_the_mean_size": 28.3, "mean_absolute_difference_in_changes_between_members_as_percent_of_their_mean_size": 28.4}, "TASK against HSE06": {"on_each_member's_sign": {"agree": 3, "disagree": 0}, "on_each_pair's_order": {"agree": 3, "disagree": 0}, "mean_difference": -0.193, "mean_absolute_difference_as_percent_of_the_mean_size": 21.9, "mean_absolute_difference_in_changes_between_members_as_percent_of_their_mean_size": 37.3}, "r²SCAN against HSE06": {"on_each_member's_sign": {"agree": 3, "disagree": 0}, "on_each_pair's_order": {"agree": 3, "disagree": 0}, "mean_difference": -0.223, "mean_absolute_difference_as_percent_of_the_mean_size": 25.3, "mean_absolute_difference_in_changes_between_members_as_percent_of_their_mean_size": 19.4}}}, {"quantity": "the level +2/+1 with the passivant, in eV over the valence edge of Si", "methods_and_checks": ["Plane-wave PAW DFT, with waves that fade out about a cutoff of 510 eV and end at 561, the one k-point (¼, ¼, ¼) and 0.01 eV of Gaussian smearing. The meta-GGA r²SCAN and the screened hybrid HSE06 each relaxed all the atoms, at a fixed lattice. The learned potential PET-MAD proposed the forms. Each defect is in its lowest held charge, and a group such as OH is whole unless a note says otherwise. A layer's band edges are calculated apart, in the same functional on a k-mesh, and lined up by the potential at its inner atoms. They are the bulk material's, and lack a thin layer's confinement, though a monolayer's are those of the lone sheet. A crystal's have r²SCAN's shift from spin–orbit coupling, which nothing else has, and a glass's lie in the tails of its bands. Against 10 measured activation energies of H₂'s reaction with dangling bonds and of the H's loss, with zero-point terms, HSE06 was 0.35 eV off on average (16% of their size). That missed our marks, but beat predicting no change between like cases. The others' mean misses were: HISS 0.36 eV (17%), r²SCAN 0.39 eV (18%). At the Si and Ge of a channel, its barriers counted from H₂ in the gas were on average 0.33 eV too low (21%), and its energies to free an H atom 0.48 eV too high (18%). Some of the measured barriers count from H₂ dissolved in the oxide, which could move that first error by 0.1 eV (6%) either way. Those are all in Si, SiGe, SiC or SiO₂, and no other material's, passivant's or step's energy was checked. r²SCAN's anharmonic X–H stretches were on average 2.6% from 12 measured ones, some of them on free surfaces. That failed our check, as it did no better between like cases than predicting no change. Against 10 measured levels of dangling bonds at Si and SiC under SiO₂, HSE06 was 0.58 eV off on average (28% of the gap). That failed our check, as it did no better between like cases than predicting no change. On Si its +1/0 levels were on average 0.31 eV too low (28%), and its 0/−1 levels 0.13 eV too high (12%). On SiC those of a C adatom over a second-layer C, which may not be the measured centre, were 2.01 eV too high (62%). Against 46 measured levels of main-group defects in bulk crystals, placed in the middle of such stacks' channels, HSE06 gave a value for 43, and was 0.13 eV off on average (7% of the gap). That missed our marks, but beat predicting no change between like cases. Against 24 measured levels of transition metals placed likewise, HSE06 was 0.18 eV off on average (13% of the gap). That passed our check. Against 9 measured levels in insulators, which are less surely assigned, HSE06 gave a value for 7, and was 0.54 eV off on average (8% of the insulator's calculated gap), mostly too low. That missed our marks, but beat predicting no change between like cases. Against 36 measured valence offsets at insulators, HSE06 was 0.73 eV off on average (36% of their size), mostly too low. That missed our marks, but beat predicting no change between like cases. HSE06's isotropic hyperfine couplings were a median of 22% from 9 measured ones. That missed our marks, but beat predicting no change between like cases. For Si₃N₄ on Si(001), the HSE06 barrier for holes from Si into amorphous Si₃N₄, as a mean over its interfaces, is 0.43 eV (23%) under the median of 5 laboratories' measurements. For Si₃N₄ on Si(001), the HSE06 barrier for electrons from the valence edge of Si into amorphous Si₃N₄, as a mean over its interfaces, is 0.20 eV (6%) under one laboratory's measurement. At the nitride's K centre (a dangling bond on Si with three N behind it), HSE06 had the neutral's spin on that Si, as measured, at 6 of 6 sites, and the measured negative U at 2 of 6 sites (with no value at 1). The mean of its two levels was 1.22 eV too low (27% of the gap). This is no independent check. "], "members": [{"member": "N", "note": "In HSE06 these two charges are never the lowest together. In HSE06's charge 0 the passivant isn't bonded to N254, as it is in the rest. A level between the two sorts moves the passivant, which may have a barrier.", "HSE06": 0.48, "HISS": 0.54, "TASK": 0.19, "r²SCAN": 0.19}, {"member": "P", "note": "In HSE06's charge +1 and 0 the passivant isn't bonded to P254, as it is in the rest. A level between the two sorts moves the passivant, which may have a barrier.", "HSE06": 0.27, "HISS": 0.38, "TASK": -0.18, "r²SCAN": -0.05}, {"member": "S", "note": "In HSE06 these two charges are never the lowest together. With the passivant: In HSE06 these atoms have left their sites in the clean stack, by up to 2.2 Å: in charge 0 and −1, S254. The energies and levels of such a charge include that rearrangement.", "HSE06": -0.74, "HISS": -0.57, "TASK": -0.98, "r²SCAN": -0.87}], "agreement": {"margin": 0.05, "HISS against HSE06": {"on_each_member's_sign": {"agree": 3, "disagree": 0}, "on_each_pair's_order": {"agree": 3, "disagree": 0}, "mean_difference": 0.113, "mean_absolute_difference_as_percent_of_the_mean_size": 22.8, "mean_absolute_difference_in_changes_between_members_as_percent_of_their_mean_size": 9.0}, "TASK against HSE06": {"on_each_member's_sign": {"agree": 2, "disagree": 1}, "on_each_pair's_order": {"agree": 3, "disagree": 0}, "mean_difference": -0.327, "mean_absolute_difference_as_percent_of_the_mean_size": 65.8, "mean_absolute_difference_in_changes_between_members_as_percent_of_their_mean_size": 17.2}, "r²SCAN against HSE06": {"on_each_member's_sign": {"agree": 2, "disagree": 0, "too_close_to_tell": 1}, "on_each_pair's_order": {"agree": 3, "disagree": 0}, "mean_difference": -0.247, "mean_absolute_difference_as_percent_of_the_mean_size": 49.7, "mean_absolute_difference_in_changes_between_members_as_percent_of_their_mean_size": 15.6}}}]}